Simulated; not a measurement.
{"formula": "PdCuZn3", "space_group": "Pnma", "property": "Bader charges", "method": {"name": "r²SCAN, with Bader's analysis of the density", "program": "our DFT code", "known_error": "In our tests on over 100 crystals, our DFT code's and VASP's mean charges of an element differed by 0.01 e in the median, and by about 0.3 e at most, in perchlorates, where our DFT code's match a calculation with all the electrons."}, "notes": ["A Bader charge is not an oxidation state: in a salt it's usually smaller, and in an alloy it also counts how the atoms share the space.", "Our own script averages the atoms' charges, and gives any maximum of the density on a bond between two like atoms of a non-metal or metalloid to those atoms.", "Electrons between the atoms, as in an electride, count as an atom's unless the density has a maximum there."], "structure": {"cell": {"a": 5.276, "b": 3.837, "c": 13.22}, "sites": [["Pd", "4c", 0.0764, 0.25, 0.1552], ["Cu", "4c", 0.1383, 0.25, 0.5461], ["Zn", "4c", 0.0772, 0.25, 0.3576], ["Zn", "4c", 0.141, 0.25, 0.9543], ["Zn", "4c", 0.1691, 0.25, 0.7458]], "relaxed_in": "r²SCAN", "starting_structure": "a calculated one from the Alexandria database"}, "values": {"mean_charges_e": {"Pd": -0.63, "Cu": -0.12, "Zn": 0.25}, "mean_basin_volumes_Å3": {"Pd": 17.2, "Cu": 12.8, "Zn": 12.3}}, "ground_state": {"method": "r²SCAN", "program": "our DFT code", "energy_above_hull_meV_per_atom": 15, "magnetic_order": "none"}, "run_times": {"this_property": ["Our DFT code, r²SCAN single point with Bader charges (20 atoms, 360 k-points): 65 s on 16 vCPUs (Intel Xeon)."]}}